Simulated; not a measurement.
{"formula": "MoTe4Br", "space_group": "P-1", "property": "spin–orbit splittings at the band edges", "method": {"name": "r²SCAN with spin–orbit coupling", "program": "dft", "known_error": "In our tests on 11 semiconductors with no atom heavier than tellurium, r²SCAN's split-off energies were typically 5% under the measured ones (in Carrier and Wei, arXiv:cond-mat/0403409), while its gaps are usually too narrow, and its spin splittings have had only one test against measurement (Sakano et al., arXiv:1205.3005)."}, "notes": ["The bands, and so the gap, were made self-consistent with spin–orbit coupling, with no atom moved.", "The crystal has an inversion, which with time reversal keeps every level twofold, so no band's spins are split.", "Coordinates of k are in the reciprocal axes of the conventional cell.", "The remaining notes are on the crystal's structure and ground state.", "Without spin–orbit coupling, a narrow gap in r²SCAN+rVV10 of a compound of Sb, Te, Hg or Tl can be too wide as well as too narrow."], "structure": {"cell": {"a": 6.848, "b": 7.882, "c": 7.962, "alpha": 112.76, "beta": 102.87, "gamma": 101.44}, "sites": [["Mo", "2i", 0.2177, 0.5001, 0.4985], ["Te", "2i", 0.0354, 0.3851, 0.7283], ["Te", "2i", 0.1214, 0.8311, 0.6748], ["Te", "2i", 0.3895, 0.3578, 0.1906], ["Te", "2i", 0.4611, 0.2625, 0.5646], ["Br", "2i", 0.2561, 0.901, 0.083]], "relaxed_in": "r²SCAN+rVV10", "starting_structure": "a calculated one from the Materials Project"}, "values": {"r²SCAN_gap_without_the_coupling_eV": 0.95, "r²SCAN_gap_with_the_coupling_eV": 0.93, "valence_top_at": "zone-boundary point k = (0, 0.5, −0.5)", "conduction_bottom_at": "near k = (−0.35, 0.56, 0.09)", "valence_spin_splitting_meV": 0, "valence_spin_splitting_coefficient_α_eV_Å": 0, "conduction_spin_splitting_meV": 0, "conduction_spin_splitting_coefficient_α_eV_Å": 0}, "ground_state": {"method": "r²SCAN+rVV10", "program": "dft", "energy_above_hull_meV_per_atom": 0, "magnetic_order": "none"}, "notes_on_the_results": {"notes": ["Without the coupling, neither edge is a threefold level that lies clear of the other bands, so no split-off energy is given."]}, "run_times": {"this_property": ["r²SCAN single point (12 atoms, 36 k-points): 19 s on 4 vCPUs (AMD EPYC).", "r²SCAN single point (12 atoms, 120 k-points): 13 s on 16 vCPUs (AMD EPYC).", "r²SCAN single point with band energies, 3 runs (12 atoms, 80 k-points): from 11 s (bands at 15 k-points) to 26 s (bands at 204 k-points) on 16 vCPUs (AMD EPYC), summing to 52 s.", "r²SCAN+SOC single point with band energies (12 atoms, 48 k-points, with a search for the band edges over many further k-points): 28 s on 16 vCPUs (AMD EPYC).", "Together these used 26 vCPU-minutes."]}}